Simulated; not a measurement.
{"formula": "ZrCoBi", "space_group": "F-43m", "property": "point defect", "of": {"defect": "O on Bi's site"}, "method": {"name": "HSE06 supercell at one k-point, with the atoms held where r²SCAN left them after a search in PBEsol, and corrected for its size", "program": "VASP 6.6.1, with our DFT code for the band gap and the permittivities, and pydefect 0.10.1 for the correction", "known_error": "Twenty donors' levels were 0.13 eV from measured ones on average, but the eight deeper than 0.1 eV were 0.3 off and the worst 1.2."}, "notes": ["Only the nearest neighbours are listed, so longer bonds may be left out.", "HSE06 may make the gap of a non-magnetic compound of Co far too wide, as it does pyrite's by over 1 eV, so levels may lie nearer one edge or both than is given."], "caution": "Some of these results are doubtful; see the notes after them.", "structure": {"cell": {"a": 6.184}, "sites": [["Zr", "4a", 0, 0, 0], ["Co", "4c", 0.25, 0.25, 0.25], ["Bi", "4b", 0.5, 0.5, 0.5]], "relaxed_in": "r²SCAN", "starting_structure": "a calculated one from the Materials Project"}, "values": {"host_band_gap_eV": 1.31}, "ground_state": {"method": "r²SCAN", "program": "our DFT code", "energy_above_hull_meV_per_atom": 0, "magnetic_order": "none"}, "notes_on_the_results": {"notes": ["Charges from +1 to −3 were calculated, in a supercell of 48 atoms whose images lie 10.7 Å apart. There, at one mean-value k-point, away from Γ, VASP relaxed 22 defect structures with PBEsol, and then, with r²SCAN, the best at each charge that the defect held. A relaxation stops, often at its first step in the second functional, once it is predicted to gain under 4 meV more in the first or 8 meV in the second, and that gain is counted. One that runs out of steps may have up to 50 meV left. The size correction (after Kumagai and Oba) uses a static permittivity of 28.", "VASP then ran HSE06 on four of the defect's structures and on the perfect cell, with the atoms held. Those are the states that were stable in r²SCAN or might become so, and the hybrid hasn't tested any other charge. The valence-band top is the perfect cell's highest level, moved by r²SCAN's step from its k-point to the true top, and the gap of 1.3 eV is HSE06's by our DFT code. These values leave out spin–orbit coupling, which narrows the ground state's gap by 0.03 eV.", "A charge of +1 isn't counted, since its last carriers may belong to the host, and stay near the defect only in so small a cell. But it may be a real state of the defect.", "As the Fermi level rises through the gap, the defect's charge seems to go from +1 to −2. (+1/−2) isn't settled: at a charge of 0, a further hole may well be held like the one before it, but this method can't show by how much. The charge of +1 may not be stable at all, since the state at a charge of −1 may lie lower.", "Counting from the valence-band top, the study from r²SCAN's energies, in the same gap, has (+1/−2) unsettled at 0.29 eV. Not all of that study's levels are settled.", "At a charge of +1, it has 1 Co at 1.93 Å and 2 Zr at 2.11 Å, where Bi had 4 Co at 2.68 Å and 6 Zr at 3.09 Å (of which 4 Zr are now 3.30 to 4.21 Å away and 3 Co are now 3.07 to 3.96 Å away), and lies 1.4 Å off the site. At a charge of −2, with one unpaired electron and 37% of the atoms' spin on two Co, it has 1 Co at 1.93 Å and 3 Zr at 1.97 to 2.21 Å, where Bi had 4 Co at 2.68 Å and 6 Zr at 3.09 Å (of which 3 Zr are now 3.40 to 4.31 Å away and 3 Co are now 3.12 to 3.74 Å away), and lies 1.4 Å off the site, and one Zr atom has moved 2.2 Å towards the defect's site.", "At a charge of −2, HSE06 leaves a force of 1.5 eV/Å, net of any in the perfect cell, on an atom, so that state might gain up to some tenths of an eV by relaxing.", "At a charge of −2 the host's own atoms have taken moments in the hybrid, which the runs without spin lack. That can make it far too stable, so these levels and energies can't be trusted. This method has missed carriers that trap themselves on low-spin Co in its oxides, so it may miss one on Co here, and a level near a band edge may in truth be deeper.", "These further numbers aren't settled. By HSE06's own states, at +1, −1, −2 and −3, (−1/−2) lies 0.17 eV inside the valence band, and (+1/−2) lies 0.31 eV above the valence-band top.", "The remaining notes are on the crystal's structure and ground state.", "Spin–orbit coupling narrows the gap in r²SCAN little, if at all. In our tests on such compounds of Pb, Bi or Po, that gap was typically 20 to 30% narrower than HSE06's, which may itself be too wide."]}, "run_times": {"this_property": ["Our DFT code, r²SCAN single point (3 atoms, 6×6×6 k-mesh): 4 s on 4 vCPUs (AMD EPYC).", "Our DFT code, HSE06 single point with band energies (3 atoms, 6×6×6 k-mesh, bands at 2 k-points): 18 s on 16 vCPUs (AMD EPYC).", "Our DFT code, r²SCAN single point with band energies (3 atoms, 7×7×7 k-mesh, bands at 4 k-points): 5 s on 4 vCPUs (AMD EPYC).", "Our DFT code, r²SCAN DFPT Γ-point phonons, permittivity and Born charges with their ground state (3 atoms, 6×6×6 k-mesh, further k-points of its own for the field's response): 10 s on 4 vCPUs (AMD EPYC).", "pydefect, finite-size charge corrections, 26 runs: 2 to 3 s each on 4 vCPUs, summing to 53 s.", "Its runs, timed or not, include those on the perfect crystal, and the semilocal search for the defect's structures."]}}